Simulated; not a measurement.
{"title": "The residual resistivity of Al3Zr (D023) with Zr on sites of Al, 5.8 for each 100 of all its sites, which is 8% of its Al sites", "composition, at.%": {"Zr": 30.8, "Al": 69.2}, "the perfect crystal": "Al3Zr (D023), I4/mmm (139)", "series": ["The residual resistivity of Al3Zr (D023) with Zr on sites of Al", "The residual resistivity of Al3Zr (D023) with defects, about 6 for each 100 of all the crystal's sites", "The residual resistivity of aluminides with the other element on sites of Al, about 6 for each 100 of all the crystal's sites"], "method": "The Kubo–Greenwood formula, summed by our own script on the levels and velocities of plane-wave PAW DFT in VASP 6.6.1, in r²SCAN, PBEsol and LDA, all on structures that PBEsol relaxed at 400 eV on 2×2×2 k-points. Each method has one self-consistent run on each cell, on 8 other inequivalent k-points, at 400 eV, with a Gaussian smearing of 0.1 eV and the PBE PAW datasets Al and Zr_sv. The runs have no spin, and no moments were tried. A periodic cell conducts perfectly by itself, so each one's conductivity, as a mean over directions, was summed with an added scattering rate η of 0.1 to 0.5 eV (a Lorentzian's half width), and fitted to 1/(ρ + aη) + cη. The result is the cells' mean ρ, and the extrapolation is our own. The atoms are at rest, so it leaves out phonons, as well as grain boundaries, surfaces, spin–orbit coupling and localisation beyond the cell.", "structures found by": "Three supercells of different shapes each had 52 Zr and 156 Al sites. In each, 12 random Al atoms were replaced by Zr. Each cell was shaken and relaxed on the learned potential PET-MAD, and PBEsol then relaxed its atoms and its cell. The disorder is frozen in, and wasn't annealed. We didn't calculate whether the crystal would hold so much, or would hold it in this form, so a real film may instead have other defects, clusters or a second phase.", "our tests": "We compared about 680 of our results with about 3 defects for each 100 sites, in PBEsol, with the dilute limit by another method and program, which they needn't match exactly. In hosts with ample carriers, about 530 defects with no spin gave a median of 0.99 times that limit, with four fifths between 0.78 and 1.22 times, and all between 0.3 and 2.5. Another 70 weak scatterers, whose limit is under 5 µΩ·cm, gave 0.8 to 2.3 times, and 34 that were run with spin 0.2 to 1.9. In semimetals and other hosts with few carriers, 46 gave 0.1 to 3.3 times. That leaves out the cases that we call unresolved and ten whose guests lay in another place, and no larger amount was compared. The functionals share these errors, so their spread is no bound on them.", "lab check": "This method narrowly passed its lab check on crystals. r²SCAN (or PBEsol, for three with moments) was off by a factor of 1.32 on average, where our limit for passing is 1.35, against the measured residual resistivities of 21 crystals with 2 to 26% of vacancies or solutes. It gave 0.6 to 1.3 times the measured value, but 3.5 times for one nitride whose perfect crystal is unstable. It put in the right order all ten pairs that differ only in amount, and whose measured values differ by over 20%. None had interstitials or exchanged atoms, and none was of NiAl, TiN, Ru, Mo, Rh or Ir.", "results": {"r²SCAN": {"the residual resistivity, in µΩ·cm": 147, "the same from each cell alone, µΩ·cm": [151, 146, 145], "the same from η of 0.2 to 0.6 eV, µΩ·cm": 150, "the same for the perfect crystal, which should give zero, µΩ·cm": 1.9, "states at the Fermi level, per eV and atom": 0.35, "the perfect crystal's states there": 0.24}, "PBEsol": {"the residual resistivity, in µΩ·cm": 147, "the same from each cell alone, µΩ·cm": [150, 145, 146], "the same from η of 0.2 to 0.6 eV, µΩ·cm": 149, "the same for the perfect crystal, which should give zero, µΩ·cm": 2.5, "states at the Fermi level, per eV and atom": 0.39, "the perfect crystal's states there": 0.26}, "LDA": {"the residual resistivity, in µΩ·cm": 147, "the same from each cell alone, µΩ·cm": [150, 145, 146], "the same from η of 0.2 to 0.6 eV, µΩ·cm": 149, "the same for the perfect crystal, which should give zero, µΩ·cm": 2.5, "states at the Fermi level, per eV and atom": 0.39, "the perfect crystal's states there": 0.26}}, "the methods' range, as % of their mean": 0, "the resistivity over the number of defects for each 100 of all the sites, µΩ·cm": {"r²SCAN": 25, "PBEsol": 25, "LDA": 25}, "each element's rough share of the states at the Fermi level within the atoms' spheres, in r²SCAN, %": {"Zr": 84, "Al": 16}, "the relaxed cells, in PBEsol": {"density, g/cm³": 4.41, "the perfect crystal's density, g/cm³": 4.19, "swelling over the perfect crystal with as many sites, % by volume (unsure by 0.5 points or more)": 3.1, "the largest principal strain of any cell against the perfect crystal, at equal volumes, % (unsure by up to 2 points)": 1.1, "rms move of the atoms from their sites, Å": 0.09, "shortest and typical distance from an atom of the first element to the nearest of the second, Å": {"Zr–Zr": [2.77, 2.99], "Zr–Al": [2.76, 2.82], "Al–Al": [2.67, 2.83]}}, "the first cell": {"vectors, Å": [[-8.083, -12.128, -0.009], [12.136, -8.094, 0.001], [0.007, 0.008, 17.196]], "atoms, Å": [["Al", 2.01, -16.17, 0.01], ["Al", 0.02, -14.15, 0.01], ["Al", 2.16, -16.17, 4.31], ["Al", 0.04, -14.09, 4.24], ["Al", -0.02, -16.16, 10.66], ["Al", 4.03, -18.21, 8.59], ["Al", 1.98, -16.16, 8.53], ["Al", 3.92, -18.17, 12.89], ["Al", 2.02, -16.15, 12.86], ["Al", 2.01, -18.2, 15.06], ["Al", 2.07, -18.21, 2.13], ["Al", 6.07, -16.17, 0.02], ["Al", 4.04, -14.15, 0.0], ["Al", 6.09, -16.18, 4.3], ["Al", 4.12, -14.16, 4.29], ["Al", 4.09, -16.18, 6.45], ["Al", 4.01, -16.16, 10.74], ["Al", -2.01, -12.16, 0.01], ["Al", -4.04, -10.11, 0.02], ["Al", -2.11, -12.05, 4.27], ["Al", -4.07, -10.06, 4.29], ["Al", -4.09, -12.05, 6.46], ["Al", -4.0, -12.1, 10.78], ["Al", 0.01, -14.14, 8.48], ["Al", -1.98, -12.09, 8.56], ["Al", 0.02, -14.11, 12.88], ["Al", -1.97, -12.1, 12.87], ["Al", -1.99, -14.17, 15.08], ["Al", -2.03, -14.14, 2.08], ["Al", 2.05, -12.1, 0.01], ["Al", 0.02, -10.14, 0.01], ["Al", 2.13, -12.11, 4.29], ["Al", -0.02, -10.04, 4.28], ["Al", 0.04, -12.11, 10.7], ["Al", 4.07, -14.16, 8.61], ["Al", 2.0, -12.13, 8.55], ["Al", 4.0, -14.14, 12.9], ["Al", 2.03, -12.11, 12.89], ["Al", 2.01, -14.13, 15.06], ["Al", 2.07, -14.12, 2.13], ["Al", 6.09, -12.31, 17.19], ["Al", 6.1, -12.15, 4.33], ["Al", 4.06, -10.14, 4.34], ["Al", 4.09, -12.12, 6.46], ["Al", 4.03, -12.11, 10.75], ["Al", -4.03, -6.06, 8.59], ["Al", 6.09, -12.15, 8.6], ["Al", 6.03, -12.12, 12.86], ["Al", 6.08, -14.21, 15.05], ["Al", 6.08, -14.2, 2.16], ["Al", -2.05, -4.04, 0.0], ["Al", -1.99, -4.06, 4.3], ["Al", 8.15, -10.16, 4.34], ["Al", 8.1, -12.16, 6.46], ["Al", 8.08, -12.14, 10.7], ["Al", -4.04, -10.08, 8.61], ["Al", 6.08, -16.18, 8.6], ["Al", -3.91, -10.07, 12.88], ["Al", -6.07, -10.09, 15.15], ["Al", -6.06, -10.1, 2.17], ["Al", -2.0, -8.1, 0.01], ["Al", -4.01, -6.08, 0.01], ["Al", -2.05, -8.07, 4.3], ["Al", -4.04, -6.08, 4.3], ["Al", -4.06, -8.06, 6.44], ["Al", -4.02, -8.07, 10.77], ["Al", 0.01, -10.14, 8.54], ["Al", -2.01, -8.07, 8.6], ["Al", 0.04, -10.12, 12.9], ["Al", -1.94, -8.13, 12.89], ["Al", -1.96, -10.12, 15.02], ["Al", -2.04, -10.1, 2.16], ["Al", 2.07, -8.11, 17.19], ["Al", 0.01, -6.08, 0.0], ["Al", 1.97, -8.13, 4.3], ["Al", -0.03, -6.1, 4.31], ["Al", -0.02, -8.12, 6.44], ["Al", 0.02, -8.12, 10.75], ["Al", 4.06, -10.14, 8.6], ["Al", 2.04, -8.1, 8.6], ["Al", 4.02, -10.12, 12.85], ["Al", 2.01, -8.12, 12.89], ["Al", 2.07, -10.1, 15.1], ["Al", 2.06, -10.13, 2.07], ["Al", 6.08, -7.82, 0.06], ["Al", 3.99, -6.08, 0.07], ["Al", 6.09, -8.21, 4.32], ["Al", 3.9, -6.19, 4.32], ["Al", 4.05, -8.12, 6.49], ["Al", 4.06, -8.1, 10.74], ["Al", 8.1, -10.13, 8.59], ["Al", 6.07, -8.1, 8.58], ["Al", 8.1, -10.14, 12.83], ["Al", 6.09, -8.11, 12.85], ["Al", 6.06, -10.11, 14.83], ["Al", 6.09, -10.12, 2.29], ["Al", 10.09, -8.11, 17.19], ["Al", 8.14, -6.07, 0.07], ["Al", 10.19, -8.13, 4.3], ["Al", 8.23, -6.17, 4.33], ["Al", 8.11, -8.13, 6.48], ["Al", 8.09, -8.1, 10.71], ["Al", 10.08, -8.1, 8.6], ["Al", -0.02, -2.01, 12.94], ["Al", 10.13, -8.1, 12.89], ["Al", 10.11, -10.13, 15.09], ["Al", 10.11, -10.15, 2.1], ["Al", 0.0, -6.0, 8.6], ["Al", -2.07, -4.04, 8.59], ["Al", -0.01, -6.09, 12.91], ["Al", -1.95, -4.0, 12.91], ["Al", -1.98, -6.08, 15.07], ["Al", -2.01, -6.08, 2.16], ["Al", 2.06, -4.04, 17.19], ["Al", 0.0, -2.03, 0.01], ["Al", 1.88, -4.06, 4.31], ["Al", -0.01, -2.02, 4.27], ["Al", 0.03, -4.04, 6.48], ["Al", 0.03, -4.02, 10.76], ["Al", 4.06, -6.01, 8.58], ["Al", 2.1, -4.03, 8.6], ["Al", 4.05, -6.15, 12.89], ["Al", 1.95, -4.04, 12.91], ["Al", 2.02, -6.08, 15.07], ["Al", 1.99, -6.1, 2.12], ["Al", -4.06, -14.17, 0.0], ["Al", -2.04, -16.0, 4.23], ["Al", -4.11, -14.01, 4.29], ["Al", 8.07, -6.01, 8.51], ["Al", 6.05, -4.04, 8.52], ["Al", 8.12, -6.07, 12.89], ["Al", -1.91, -16.14, 12.87], ["Al", 6.09, -6.04, 15.0], ["Al", -6.06, -12.15, 0.01], ["Al", 4.05, -18.2, 0.02], ["Al", -6.11, -12.07, 4.29], ["Al", 4.08, -18.19, 4.29], ["Al", 4.05, -20.21, 6.45], ["Al", 12.11, -8.08, 10.76], ["Al", -4.06, -14.17, 8.61], ["Al", -6.04, -12.09, 8.59], ["Al", -3.98, -14.05, 12.89], ["Al", 2.01, -1.99, 15.04], ["Al", 1.98, -1.98, 2.15], ["Zr", 0.13, -16.09, 2.19], ["Zr", 0.05, -16.16, 15.09], ["Zr", -0.04, -16.1, 6.23], ["Zr", 1.97, -18.17, 10.6], ["Zr", 2.08, -18.23, 6.53], ["Zr", 4.06, -16.18, 2.03], ["Zr", 3.98, -16.16, 15.21], ["Zr", -4.06, -12.1, 2.05], ["Zr", -3.98, -12.13, 15.18], ["Zr", -1.93, -14.06, 10.61], ["Zr", -2.14, -14.0, 6.52], ["Zr", 0.01, -12.11, 2.11], ["Zr", 0.03, -12.12, 15.15], ["Zr", 0.02, -12.13, 6.23], ["Zr", 2.01, -14.14, 10.61], ["Zr", 2.2, -14.14, 6.53], ["Zr", 4.08, -12.18, 2.1], ["Zr", 4.03, -12.16, 15.1], ["Zr", 4.29, -10.1, 17.18], ["Zr", 6.03, -14.13, 10.61], ["Zr", 6.09, -14.16, 6.56], ["Zr", -4.0, -6.05, 12.9], ["Zr", 8.11, -12.2, 2.1], ["Zr", 8.11, -12.16, 15.1], ["Zr", 7.89, -10.1, 17.17], ["Zr", -6.07, -10.09, 10.61], ["Zr", -6.06, -10.07, 6.55], ["Zr", 6.04, -16.24, 12.93], ["Zr", -4.05, -8.09, 2.03], ["Zr", -3.96, -8.13, 15.22], ["Zr", -1.96, -10.11, 10.58], ["Zr", -2.1, -10.03, 6.56], ["Zr", -0.01, -8.11, 2.03], ["Zr", 0.03, -8.11, 15.18], ["Zr", 2.04, -10.11, 10.61], ["Zr", 2.09, -10.07, 6.57], ["Zr", 3.99, -8.14, 2.14], ["Zr", 4.05, -8.05, 15.06], ["Zr", 6.06, -10.1, 10.58], ["Zr", 6.09, -10.14, 6.59], ["Zr", 8.18, -8.13, 2.14], ["Zr", 8.11, -8.07, 15.06], ["Zr", 10.07, -10.12, 10.67], ["Zr", 10.09, -10.14, 6.52], ["Zr", -0.01, -2.02, 8.61], ["Zr", -1.97, -6.06, 10.62], ["Zr", -2.02, -6.08, 6.55], ["Zr", 0.01, -4.07, 2.03], ["Zr", 0.04, -4.06, 15.19], ["Zr", 1.98, -6.15, 10.66], ["Zr", 1.96, -6.17, 6.54], ["Zr", 3.9, -3.97, 2.21], ["Zr", 4.02, -4.05, 15.03], ["Zr", 6.05, -4.13, 0.05], ["Zr", 4.07, -4.06, 6.24], ["Zr", 4.09, -4.06, 10.92], ["Zr", 6.14, -6.15, 10.63], ["Zr", 6.07, -6.22, 6.44], ["Zr", 6.06, -6.04, 2.4], ["Zr", 4.06, -20.21, 2.01], ["Zr", 12.09, -8.08, 15.22], ["Zr", 2.01, -1.94, 10.73], ["Zr", 2.01, -1.95, 6.5], ["Zr", -6.08, -11.99, 12.97]]}, "run_times": ["relaxations with the learned potential PET-MAD, and not DFT, 4 runs (208 atoms): 39 to 50 s each on 4 vCPUs (AMD EPYC).", "PBEsol relaxation, in VASP, 4 runs (208 atoms): 794 to 2,155 s each on 32 vCPUs (AMD EPYC, Intel Xeon).", "r²SCAN single point with optical matrix elements, in VASP, 6 runs (208 atoms): 1,981 to 5,041 s each on 32 vCPUs (AMD EPYC, Intel Xeon).", "PBEsol single point with optical matrix elements, in VASP, 6 runs (208 atoms): 833 to 2,347 s each on 32 vCPUs (AMD EPYC, Intel Xeon).", "LDA single point with optical matrix elements, in VASP, 6 runs (208 atoms): 992 to 1,830 s each on 32 vCPUs (AMD EPYC)."]}